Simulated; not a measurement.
{"formula": "FeAlTiO5", "space_group": "Cmc2_1", "property": "piezoelectric response", "method": {"name": "r²SCAN+U (U = 2.5 eV on Fe and 1.4 eV on Ti), from the Berry phases and stresses of strained cells, the Born charges and the vibrations at Γ, at 0 K, with those charges from Berry phases, and with the electronic permittivity in HSE06, in its magnetic order and averaged over that order's domains", "program": "dft", "known_error": "In our tests of r²SCAN on three crystals like wurtzite, d₃₃ was 2 to 20% from the measured one, and a soft crystal's coefficients, or those whose electrons' and atoms' parts largely cancel, can be much further off; none of those tests was on a magnet."}, "notes": ["Perturbation theory here doesn't take r²SCAN with spin, so the electronic permittivity, on which k² and g rest in part, is HSE06's. In our tests HSE06's electronic permittivity was 5% below the measured one in MnO, and 7 to 25% below PBEsol+U's in four oxides.", "The coefficients are the independent ones of one structural domain, in Voigt's notation, with x along a and y in the plane of a and b. e is for a held strain, and d for a free crystal. Both change sign in the inverted crystal.", "The remaining notes are on the crystal's structure and ground state.", "In our tests on oxides, the gap in r²SCAN with a U missed measured ones by 0.5 eV on average, and was about as often too wide as too narrow.", "r²SCAN+U can choose the wrong magnetic order, or give one to a crystal that really has none."], "values": {"largest_longitudinal_e_C_per_m2": 0.14, "largest_longitudinal_d_pC_per_N": 0.9, "largest_shear_d_pC_per_N": 3.5, "size_of_hydrostatic_d_pC_per_N": 0.0, "largest_longitudinal_g_mV_m_per_N": 6.3, "largest_thickness_coupling_k2_percent": 0.0, "largest_shear_thickness_coupling_k2_percent": 0.7, "largest_clamped_film_e31f_C_per_m2": 0.31, "largest_harvesting_figure_GPa": 0.67, "e_C_per_m2": {"e15": -0.06, "e24": 0.27, "e31": 0.2, "e32": -0.2, "e33": 0.05}, "d_pC_per_N": {"d15": -0.5, "d24": 3.5, "d31": 1.1, "d32": -1.2, "d33": 0.1}, "elastic_constants_GPa": {"C11": 348, "C12": 167, "C13": 138, "C22": 338, "C23": 101, "C33": 326, "C44": 76.6, "C55": 113, "C66": 59.9}}, "structure": {"cell": {"a": 3.699, "b": 9.676, "c": 9.662}, "sites": [["Fe", "4a", 0, 0.1381, 0], ["Al", "4a", 0, 0.1886, 0.3215], ["Ti", "4a", 0, 0.1321, 0.6359], ["O", "4a", 0, 0.0482, 0.1908], ["O", "4a", 0, 0.0537, 0.4549], ["O", "4a", 0, 0.2558, 0.8159], ["O", "4a", 0, 0.3039, 0.4912], ["O", "4a", 0, 0.314, 0.1575]], "relaxed_in": "r²SCAN+U (U = 2.5 eV on Fe and 1.4 eV on Ti)", "starting_structure": "a calculated one from the Materials Project"}, "ground_state": {"method": "r²SCAN+U", "program": "dft", "energy_above_hull_meV_per_atom": 37, "magnetic_order": "antiferromagnetic"}, "notes_on_the_results": {"notes": ["The longitudinal e is largest in size along (x, y, z) = (0.00, 0.78, 0.63), at +0.14 C/m². Of that, −0.02 comes from the electrons with the atoms held, and +0.16 from the atoms' shifts, to which the vibration at 403 cm⁻¹ (70% O and 17% Ti, by kinetic energy) gives +0.15.", "A plate's most nearly longitudinal thickness vibration has a coupling k² of under 0.1%, however the plate is cut. A shear thickness vibration's k² is up to 0.7%, with the normal along b. Its motion is along (x, y, z) = (0.00, 0.00, 1.00), with an e of 0.27 C/m² in size and a stiffness at zero field of 76.6 GPa. The static permittivity along that normal is 16.0.", "In a film that its substrate holds in the plane, the transverse coefficient e₃₁,f, which is the charge on its faces for a stretch in the plane, is up to 0.31 C/m² in size, with the film's normal along (x, y, z) = (0.00, 0.79, 0.62). With that normal, e₃₁,f is −0.31 C/m² for a stretch along (x, y, z) = (0.00, −0.62, 0.79), against +0.06 for one across that. Of the −0.31, +0.02 comes from the electrons with the atoms held, and −0.33 from the atoms' shifts, to which the vibration at 403 cm⁻¹ (70% O and 17% Ti, by kinetic energy) gives −0.22. The harvesting figure e₃₁,f²/ε is up to 0.67 GPa, with the normal along (x, y, z) = (0.00, 0.79, 0.61), where the film's relative permittivity is 16.4.", "In size, the largest longitudinal d is 0.9 pC/N, along (x, y, z) = (0.00, 0.81, 0.58). The largest voltage coefficient g of a plate with electrodes on its faces, which is d over the free crystal's permittivity, both along its normal, is 6.3 mV m/N, along (x, y, z) = (0.00, 0.82, 0.58). The largest shear coefficient of any cut is 3.5 pC/N in size, with the field along b, and the shear in a plane that contains the field. The hydrostatic coefficient, which is the polarisation that an equal pressure on all sides gives, is 0.0 pC/N in size. For a field along the polar axis, in whichever sense gives the larger result, the least of the three principal strain coefficients is −1.1 pC/N.", "For comparison, the crystal was relaxed again and calculated wholly in PBEsol, with a U of 3.5 eV on Fe. Its volume there is 0.3% smaller. Its gap on the k-mesh is then 2.07 eV. That gives a largest longitudinal e of 0.18 C/m² and d of 1.3 pC/N. That relaxation, and any run in PBEsol with phonons or Berry phases, count in this record's times, but not in its values."]}, "run_times": {"this_property": ["r²SCAN+U finite-difference Γ-point phonons with their ground state (32 atoms, 48 k-points, spin-polarised): 20 min on 16 vCPUs (Intel Xeon).", "r²SCAN+U single point with Berry-phase polarisation, 58 runs (32 atoms, spin-polarised): from 23 s (60 k-points) to 2.1 min (72 k-points) on 16 vCPUs, summing to 58 min.", "HSE06 single point (32 atoms, 12 k-points, spin-polarised): 43 s on 16 vCPUs (Intel Xeon).", "HSE06 DFPT permittivity and Born charges with their ground state (32 atoms, 12 k-points, further k-points of its own for the field's response, spin-polarised): 5.5 min on 32 vCPUs (Intel Xeon).", "PBEsol+U single point, 2 runs (32 atoms, spin-polarised): 56 s (36 k-points) and 2.6 min (108 k-points) on 4 vCPUs (Intel Xeon).", "PBEsol+U relaxation (32 atoms, 36 k-points, spin-polarised, 6 steps): 2.4 min on 4 vCPUs (Intel Xeon Platinum 8259CL).", "PBEsol+U single point with band energies, 2 runs (32 atoms, 108 k-points, spin-polarised): 96 s (bands at 15 k-points) and 5.1 min (bands at 77 k-points) on 4 vCPUs (Intel Xeon).", "PBEsol+U DFPT Γ-point phonons, permittivity and Born charges with their ground state (32 atoms, 48 k-points, further k-points of its own for the field's response, spin-polarised): 4.5 min on 16 vCPUs (Intel Xeon).", "PBEsol+U single point with Berry-phase polarisation, 9 runs (32 atoms, 60 k-points, spin-polarised): 8 to 32 s each on 16 vCPUs, summing to 2.9 min.", "Together these used 27 vCPU-hours."]}}